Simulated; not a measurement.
{"formula": "C13H16N2O6", "space_group": "P-1", "property": "band gap", "method": {"name": "HSE06, without phonons or spin–orbit coupling, but for the values that name the coupling", "program": "dft", "known_error": "In our tests on crystals of molecules or rare-gas atoms, HSE06's gap was 2 to 4.6 eV narrower than our G₀W₀'s and 3.8 narrower than one measured band gap, though 0.3 above one edge of absorption."}, "notes": ["HSE06's band edges were sought on its k-mesh, at points where the ground state's bands lie at or near their edges, and where its own levels pointed to a narrower gap. So a place that symmetry doesn't fix is usually taken from those bands, and is only rough.", "Coordinates of k are in the reciprocal axes of the conventional cell."], "structure": {"cell": {"a": 8.209, "b": 8.845, "c": 10.775, "alpha": 69.28, "beta": 79.95, "gamma": 63.43}, "sites": [["C", "2i", 0.0351, 0.1415, 0.1122], ["C", "2i", 0.0302, 0.764, 0.4588], ["C", "2i", 0.0252, 0.272, 0.2838], ["C", "2i", 0.0731, 0.7648, 0.5861], ["C", "2i", 0.0918, 0.7414, 0.8041], ["C", "2i", 0.1826, 0.2593, 0.6467], ["C", "2i", 0.2183, 0.1232, 0.2814], ["C", "2i", 0.2304, 0.085, 0.1508], ["C", "2i", 0.2837, 0.2065, 0.0317], ["C", "2i", 0.3486, 0.298, 0.6101], ["C", "2i", 0.3599, 0.6325, 0.112], ["C", "2i", 0.3796, 0.4792, 0.2364], ["C", "2i", 0.4609, 0.2167, 0.0156], ["H", "2i", 0.0021, 0.9651, 0.8808], ["H", "2i", 0.0248, 0.4038, 0.2501], ["H", "2i", 0.0723, 0.3557, 0.6885], ["H", "2i", 0.1862, 0.6128, 0.8656], ["H", "2i", 0.2327, 0.0034, 0.364], ["H", "2i", 0.213, 0.1266, 0.717], ["H", "2i", 0.2487, 0.4711, 0.2631], ["H", "2i", 0.3214, 0.9462, 0.1612], ["H", "2i", 0.2516, 0.7569, 0.1218], ["H", "2i", 0.3252, 0.1606, 0.2885], ["H", "2i", 0.3167, 0.4312, 0.5399], ["H", "2i", 0.3338, 0.612, 0.0247], ["H", "2i", 0.4005, 0.2904, 0.6998], ["H", "2i", 0.4186, 0.5004, 0.3184], ["H", "2i", 0.4556, 0.2022, 0.566], ["H", "2i", 0.4819, 0.3534, 0.2244], ["O", "2i", 0.022, 0.2515, 0.9725], ["O", "2i", 0.1149, 0.7905, 0.3553], ["O", "2i", 0.1172, 0.2685, 0.5257], ["O", "2i", 0.2025, 0.8252, 0.7109], ["O", "2i", 0.4141, 0.8893, 0.9095], ["O", "2i", 0.4678, 0.3509, 0.9107], ["N", "2i", 0.168, 0.2951, 0.9378], ["N", "2i", 0.1914, 0.8225, 0.5865]], "relaxed_in": "r²SCAN+rVV10", "starting_structure": "a measured one from the Crystallography Open Database"}, "values": {"band_gap_eV": 4.46, "gap_type": "indirect, but nearly direct", "valence_top_at": "zone-boundary point k = (0, 0, 0.5)", "conduction_bottom_at": "zone-boundary point k = (0, 0.5, 0.5)", "least_direct_gap_eV": 4.49, "least_direct_gap_at": "near k = (0.13, 0.33, 0.42)", "band_gap_with_spin_orbit_eV": 4.46}, "ground_state": {"method": "r²SCAN+rVV10", "program": "dft", "energy_above_hull_meV_per_atom": 311, "band_gap_eV": 3.37, "magnetic_order": "none"}, "notes_on_the_results": {"notes": ["Spin–orbit coupling doesn't change the gap in r²SCAN on this structure, and so is taken not to change HSE06's.", "The remaining notes are on the crystal's structure and ground state.", "Its volume ends 9% smaller than in the measured structure from which it began. The calculation leaves out thermal and zero-point expansion."]}, "run_times": {"this_property": ["HSE06 single point with band energies (74 atoms, 12 k-points, bands at 7 k-points): 60 s on 32 vCPUs (Intel Xeon).", "r²SCAN single point, 2 runs (74 atoms): 23 s (18 k-points) and 42 s (75 k-points) on 16 vCPUs (Intel Xeon).", "r²SCAN single point with band energies, 2 runs (74 atoms, 18 k-points): 33 s (bands at 46 k-points) and 98 s (bands at 98 k-points) on 16 vCPUs (Intel Xeon).", "r²SCAN+SOC single point with band energies (74 atoms, 18 k-points, with a search for the band edges over many further k-points): 54 s on 16 vCPUs (Intel Xeon).", "Together these used 99 vCPU-minutes.", "Of these, the runs added for a study of the band edges with spin–orbit coupling (methods run: r²SCAN, r²SCAN+SOC) used 67 vCPU-minutes.", "A calculation may also rest on runs that weren't added for it."]}}